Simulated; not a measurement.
{"formula": "Ti2AlC", "space_group": "P6_3/mmc", "property": "sound speeds, the Debye temperature, and rough estimates of the thermal conductivity", "method": {"name": "Christoffel's equation for sound, starting from the crystal as relaxed in revPBE", "program": "dft", "run_in": "revPBE", "by_quantity": ["Debye temperature, longitudinal speed of sound, transverse speed of sound: revPBE, from the elastic constants"], "in_general": "The elastic constants, from strained cells in the ground state's own method, give the speeds and the Debye temperature. Cahill's model gives the conductivity of a glass, and Slack's formula a rough one for the crystal, with no scattering calculated and the anharmonicity guessed from Poisson's ratio. In our test on 51 measured crystals, with r²SCAN's elastic constants, Slack's was typically off by a factor of 2.6, either way. The ground state's own program gives the stresses. Our own scripts fit the elastic constants to them, and apply the published formulas."}, "values": {"longitudinal_sound_speed_of_a_polycrystal_in_km/s": 8.44, "shear_sound_speed_of_a_polycrystal_in_km/s": 5.3, "Debye_mean_of_the_sound_speeds_in_km/s": 5.84, "highest_sound_speed_in_any_direction_in_km/s": 8.65, "lowest_sound_speed_in_any_direction_in_km/s": 5.18, "acoustic_impedance_of_a_polycrystal_in_MRayl": 33.2, "Debye_temperature_from_the_elastic_constants_in_K": 718, "least_lattice_thermal_conductivity_at_300_K_by_Cahill's_model_in_W/(m_K)": 1.35, "lattice_thermal_conductivity_at_300_K_by_Slack's_formula_in_W/(m_K)": null}, "structure": {"cell": {"a": 3.081, "c": 13.82}, "sites": [["Ti", "4f", "1/3", "2/3", 0.5831], ["Al", "2c", "1/3", "2/3", 0.25], ["C", "2a", 0, 0, 0]], "relaxed_in": "revPBE", "starting_structure": "a calculated one from the Materials Project"}, "notes_on_the_results": {"notes": ["Sound, from the elastic constants by the DFT code's revPBE: in a polycrystal 8.44 km/s lengthwise and 5.30 in shear, from a bulk modulus of 133 GPa, a shear modulus of 111 GPa and a density of 3.94 g/cm³. Its acoustic impedance is 33.2 MRayl.", "The three waves' speeds in km/s are 8.65, 5.46 and 5.18 along a; 8.16, 5.18 and 5.18 along c. Over all directions they range from 5.18 to 8.65.", "Debye temperature: 718 K, from a mean speed of 5.84 km/s, which is over the single crystal's directions and weights the slowest waves most.", "Cahill's model gives 1.35 W/(m K) at 300 K for the conductivity that its lattice would have as a glass, which is roughly the least that it could have.", "In revPBE it is a metal, whose electrons carry and scatter heat, so Slack's estimate is left out."]}, "run_times": {"this_calculation": ["revPBE relaxation in a fixed cell for the elastic constants, 4 runs (8 atoms, 2,420 k-points): from 5 s (3 steps) to 40 s (5 steps) on 16 vCPUs (AMD EPYC), summing to 74 s."]}}